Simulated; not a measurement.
{"formula": "CdZnO2", "space_group": "Pna2_1", "property": "orbital make-up of the electronic states", "method": {"name": "r²SCAN, with Löwdin's projections of the states", "program": "our DFT code", "known_error": "In our tests on 61 crystals, our DFT code and VASP agreed within 0.05 eV on a centre and 1 point on a share nine times in ten, but another choice of orbitals often changes a share by 10 to 60% of itself, and typically moves a centre by 0.1 eV, or by 0.3 for an early metal's d and 0.7 for a metal's p."}, "notes": ["Our DFT code projects the states on free atoms' orbitals, made orthogonal by Löwdin's method, and our own script averages over energy, so counts and shares are approximate.", "A shell's centre is the mean energy of the middle 80% of its filled states, over all its element's atoms, and its marks are the means around their 10% and 90% points. Its count includes its share of the bonds, so a formally empty shell has one too.", "What a shell has below the lowest energy that is counted, as in the 2s bands of N, O and F, is left out, so its count can be short.", "In our tests against measurement (in arXiv:1505.05245 and arXiv:2007.11150), r²SCAN put the d states of Zn and Cd 1.6 to 3.2 eV too high.", "Energies are from the valence-band top, and states are counted down to −12 eV, or −17 for Cd 4d and Zn 3d. A shell may have gaps between its marks, so its centre is a mean and needn't be a level. Weight in a distant band can pull a mark far out, and the centre too.", "The shares of the highest filled and the lowest empty state are means over any states that are degenerate with them. Those within 0.3 eV can differ, since a flatter band nearby can outweigh that state.", "The remaining notes are on the crystal's structure and ground state.", "The gap of an oxide of Zn, Cd, In or tetravalent Sn in r²SCAN is often half the real one."], "caution": "Some of these results are doubtful; see the notes after them.", "values": {"filled_shells": {"Cd 4d": {"electrons_per_atom": 9.9, "centre_eV": -6.88, "lower_mark_eV": -7.3, "upper_mark_eV": -5.1}, "Zn 3d": {"electrons_per_atom": 9.9, "centre_eV": -4.42, "lower_mark_eV": -5.3, "upper_mark_eV": -2.0}, "O 2p": {"electrons_per_atom": 5.4, "centre_eV": -2.56, "lower_mark_eV": -5.9, "upper_mark_eV": -0.7}}, "shares_within_0.3_eV_of_the_valence_band_top_percent": {"O 2p": 78, "Zn 3d": 16, "Cd 4d": 5, "the rest": 2}, "shares_within_0.3_eV_of_the_conduction_band_bottom_percent": {"O 2p": 15, "Zn 3d": 1, "the rest": 83}, "shares_of_the_highest_filled_state_percent": {"O 2p": 77, "Zn 3d": 16, "Cd 4d": 5, "the rest": 1}, "shares_of_the_lowest_empty_state_percent": {"O 2p": 3, "the rest": 97}}, "structure": {"cell": {"a": 5.897, "b": 6.894, "c": 5.449}, "sites": [["Cd", "4a", 0.0898, 0.1229, 0], ["Zn", "4a", 0.0765, 0.6266, 0.0029], ["O", "4a", 0.0613, 0.6076, 0.3638], ["O", "4a", 0.1004, 0.1423, 0.4073]], "relaxed_in": "r²SCAN", "starting_structure": "a calculated one from the Alexandria database"}, "ground_state": {"method": "r²SCAN", "program": "our DFT code", "energy_above_hull_meV_per_atom": 41, "magnetic_order": "none"}, "notes_on_the_results": {"notes": ["At the conduction-band bottom the band is so light that few k-points lie near it, so the shares within 0.3 eV of it may be off by 10 points.", "The rest of the states lies in shells that aren't named, such as most elements' outer s, or in no orbital, as between the atoms. At the conduction-band bottom it is so large that the named shells are a poor description. Most metals' empty p shells aren't projected on, so their neighbours' counts and shares take in part of that weight.", "The remaining notes are on the crystal's structure and ground state.", "Learned potentials relaxed some other structures of this formula and put them higher, and DFT didn't calculate them, so one may still be lower."]}, "run_times": {"this_property": ["Our DFT code, r²SCAN single point with density of states (16 atoms, 150 k-points, 800-point k-mesh for the density of states): 56 s on 16 vCPUs (Intel Xeon)."]}}